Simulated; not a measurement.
{"formula": "MnPaTeS2", "space_group": "P2_1/m", "property": "band gap", "method": {"name": "HSE06, without phonons or spin–orbit coupling", "program": "dft", "known_error": "We have no test on such magnets, and in our tests on four magnetic dioxides of actinides HSE06 missed the measured gap by 0.3 eV on average."}, "notes": ["Whether the gap is direct is judged in the zone of the magnetic cell, which is twice as large as the crystal's primitive cell and folds its bands.", "HSE06 can hold up moments and open a false gap in a compound that is really a metal, as many with one d electron or a mixed valence are.", "Spin–orbit coupling, which is left out, splits a partly filled f shell, and may change this gap markedly.", "The remaining notes are on the crystal's structure and ground state.", "Few compounds of Pa have been made, so a missing competing phase is likelier than usual.", "A partly filled 5f shell has several states in r²SCAN, and a calculation can end in one that is up to 0.1 eV per atom above the lowest, with another gap and another ranking of the magnetic orders.", "r²SCAN puts the filled 5f levels of protactinium too high and the empty ones too low, so the real gap may be much wider than r²SCAN's.", "r²SCAN can choose the wrong magnetic order, or give one to a crystal that really has none."], "caution": "Some of these results are doubtful; see the notes after them.", "values": {"band_gap_eV": 0.84, "gap_type": "indirect, but nearly direct", "least_direct_gap_eV": 0.86, "band_gap_with_spin_orbit_eV": null}, "structure": {"cell": {"a": 7.798, "b": 3.916, "c": 8.414, "beta": 111.17}, "sites": [["Mn", "2e", 0.1765, 0.25, 0.1799], ["Pa", "2e", 0.7818, 0.25, 0.2791], ["Te", "2e", 0.5663, 0.25, 0.8403], ["S", "2e", 0.0643, 0.25, 0.8619], ["S", "2e", 0.1707, 0.25, 0.4735]], "relaxed_in": "r²SCAN", "starting_structure": "a calculated one from the Alexandria database"}, "ground_state": {"method": "r²SCAN", "program": "dft", "energy_above_hull_meV_per_atom": 69, "band_gap_eV": 0.28, "band_gap_with_spin_orbit_eV": 0.24, "magnetic_order": "antiferromagnetic"}, "notes_on_the_results": {"notes": ["HSE06's state is the lower of two that were found with the d or f orbitals filled differently, by 12 meV per atom.", "HSE06 with spin–orbit coupling isn't set up here for magnets. The change that the coupling makes in r²SCAN would leave a gap of 0.79 eV, but what it does to this partly filled shell there needn't hold in HSE06.", "The remaining notes are on the crystal's structure and ground state.", "The ground state's moments on protactinium are the spins alone, without the orbital moments that spin–orbit coupling brings. The real moments on protactinium, and their order, may be quite different, or they may vanish."]}, "run_times": {"this_property": ["HSE06 single point with band energies, 3 runs (20 atoms, 18 k-points, spin-polarised): from 25 min to 31 min (both of those: bands at 8 k-points) on 16 vCPUs (Intel Xeon), summing to 83 min.", "PBEsol+U single point, 2 runs (20 atoms, 6 k-points, spin-polarised): 27 to 38 s each on 4 vCPUs (Intel Xeon).", "PBEsol+U search for the lowest filling of the orbitals (20 atoms, 6 k-points, spin-polarised, light settings): 6.9 min on 4 vCPUs (Intel Xeon).", "Together these used 23 vCPU-hours."]}}